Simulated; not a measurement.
{"formula": "La3Te4", "space_group": "I-43d", "property": "band gap", "method": {"name": "HSE06, without phonons or spin–orbit coupling", "program": "dft", "known_error": "In our tests HSE06 closed several narrow gaps, of up to 0.3 eV, and an optical one of 0.75 eV. A zero can also be false where the real crystal has a lower symmetry."}, "notes": ["The calculation keeps the crystal's symmetry, so it could miss a gap that needs orbitals or charges to order, or atoms to pair."], "values": {"band_gap_eV": 0.0, "band_gap_with_spin_orbit_eV": null}, "structure": {"cell": {"a": 9.657}, "sites": [["La", "12a", 0.375, 0, 0.25], ["Te", "16c", 0.0755, 0.0755, 0.0755]], "relaxed_in": "r²SCAN+rVV10", "starting_structure": "a measured one from the Crystallography Open Database"}, "ground_state": {"method": "r²SCAN+rVV10", "program": "dft", "energy_above_hull_meV_per_atom": 1, "band_gap_eV": 0.0, "band_gap_with_spin_orbit_eV": 0.0, "magnetic_order": "none"}, "notes_on_the_results": {"notes": ["HSE06 with spin–orbit coupling wasn't run, since so plain a metal would have no gap with it either."]}, "run_times": {"this_property": ["HSE06 single point with band energies (14 atoms, 32 k-points, bands at 2 k-points): 2.4 min on 16 vCPUs (AMD EPYC)."]}}